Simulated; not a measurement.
{"formula": "(O2)BiF6", "space_group": "P-1", "property": "refractive index and optical absorption", "method": {"name": "r²SCAN+rVV10 by independent particles, moved to HSE06's gap, without excitons, local fields, phonons or spin–orbit coupling", "program": "dft", "known_error": "We have no test on magnets, and in our tests on 54 other crystals with direct gaps over 1.2 eV, it missed the refractive index measured below the gap by 3% on average."}, "notes": ["The onsets rest on HSE06's gap, which is too narrow in such crystals, and leave out excitons, which lower a real edge and so take back much of that error, or reverse it. In our two tests, that gap lay 0.3 and 0.4 eV above the measured edge of absorption.", "Coordinates of k are in the reciprocal axes of the conventional cell.", "The remaining notes are on the crystal's structure and ground state.", "r²SCAN+rVV10 can choose the wrong magnetic order, or give one to a crystal that really has none."], "caution": "Some of these results are doubtful; see the notes after them.", "values": {"refractive_index_at_long_wavelengths": 1.74, "electronic_permittivity": 3.03, "refractive_index_at_589_nm": 1.83, "refractive_index_at_589_nm_by_polarisation": {"at 33° from b": 1.6, "at 38° from a": 1.81, "at 44° from c": 2.04}, "birefringence_at_long_wavelengths": 0.326, "birefringence_at_589_nm": 0.438, "abbe_number": 9.5, "onset_of_direct_absorption_at_1_per_μm_eV": 2.96, "onset_above_band_gap_eV": 0.0, "onset_of_direct_absorption_at_10_per_μm_eV": 3.45, "direct_absorption_at_589_nm_per_μm": 0, "efficiency_of_an_ideal_solar_cell_0.5_μm_thick_by_direct_absorption_percent": 3.4}, "structure": {"cell": {"a": 5.064, "b": 6.444, "c": 7.522, "alpha": 88.91, "beta": 95.77, "gamma": 83.37}, "sites": [["Bi", "2i", 0.3233, 0.277, 0.1983], ["O", "2i", 0.0395, 0.2036, 0.6019], ["O", "2i", 0.2576, 0.174, 0.658], ["F", "2i", 0.0099, 0.3883, 0.3317], ["F", "2i", 0.1109, 0.2958, 0.9616], ["F", "2i", 0.214, -0.007, 0.25], ["F", "2i", 0.4352, 0.5597, 0.1746], ["F", "2i", 0.3419, 0.8746, 0.8786], ["F", "2i", 0.4834, 0.7493, 0.5484]], "relaxed_in": "r²SCAN+rVV10", "starting_structure": "a calculated one from the Alexandria database"}, "ground_state": {"method": "r²SCAN+rVV10", "program": "dft", "energy_above_hull_meV_per_atom": 0, "magnetic_order": "antiferromagnetic", "kind_of_order_is_decided_in_this_method": false}, "notes_on_the_results": {"notes": ["Every transition is moved up by 1.70 eV, which makes the least direct gap 2.96 eV, as in HSE06. That is also its band gap.", "The transition across r²SCAN+rVV10's least direct gap, at the zone-boundary point k = (0.5, 0.5, 0), is forbidden or nearly so: its Kane energy 2|p|²/m is under 0.01 eV. No transition at that point up to 3.0 eV higher has a mean Kane energy of 1 eV.", "Some polarisation reaches 1 per μm at 2.96 eV, but from 3.12 to 3.38 eV none does, and only at 3.41 eV do they all. The first polarisation lies at 45° from c and the last at 44° from c, 88° apart. In between, the strongest absorption falls back to 0.00 per μm, at 3.24 eV.", "Up to 10 eV, the mean ε₂, smoothed, has peaks of 3.1 at 4.1 eV, 1.9 at 6.2 eV and 6.9 at 8.9 eV.", "Sunlight (AM1.5G) offers 2.1 mA/cm² above the band gap of 2.96 eV, of which a film 500 nm thick on a mirror, with no reflection at its front, absorbs 1.4. With only the radiative loss of a perfect absorber with that gap, a film's efficiency would be 3.4%. That is as uncertain as the absorption near the edge.", "The shift exceeds the gap that it corrects, so the strength of the absorption near the edge is uncertain. Where that absorption is strong, the index is uncertain too, even at long wavelengths. In a magnet one shift for all transitions is crude, and those within an ion's own shell, which colour many such crystals, are missing. Local fields, which are strong in a molecule or a molecular ion, would lower the index most along its bonds, and can halve the birefringence. If p, d or f levels of Bi form a band edge, spin–orbit coupling mixes them, which can brighten a weak or forbidden transition, though not one that parity forbids, and can shrink the spread between polarisations.", "A weaker band lies below the main absorption, and the onset at 1 per μm may be either's.", "The remaining notes are on the crystal's structure and ground state.", "The crystal's relaxation moved far from the starting structure.", "Started from a learned potential's guess instead, DFT relaxes the crystal into another form, with space group P-1 and 14.21 Å³ per atom, which is 4 meV per atom lower.", "Where a spin is spread over several atoms, as here, the gap in r²SCAN+rVV10 was typically about half of HSE06's in our tests."]}, "run_times": {"this_property": ["HSE06 single point with band energies (18 atoms, 36 k-points, bands at 6 k-points, spin-polarised): 4.2 min on 16 vCPUs (AMD EPYC).", "r²SCAN+rVV10 single point with independent-particle optics, 2 runs (18 atoms, 168 k-points, spin-polarised): 1.8 min (1 k-point for the optics, 24 empty bands) and 18 min (53 empty bands) on 16 vCPUs (AMD EPYC).", "Together these used 6.4 vCPU-hours."]}}